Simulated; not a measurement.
{"formula": "FeSO4·H2O", "space_group": "C2/c", "property": "the elastic constants, and the bulk, shear and Young's moduli", "method": {"name": "small strains, starting from the crystal as relaxed in PBE+U (U = 3.5 eV on Fe)", "program": "our DFT code", "run_in": "PBE+U", "as_run": ["Our DFT code strained the relaxed crystal, in PBE+U."], "by_quantity": ["bulk modulus: PBE+U, Hill's mean"], "in_general": "The cell is strained slightly along each independent direction, its atoms are relaxed, and the elastic constants are read from the stresses, in the ground state's own method and magnetic order. The moduli are Hill's means for a dense polycrystal at 0 K. They say how a perfect crystal gives at first, and nothing of when it yields or breaks. Our DFT code, VASP or ABINIT gives the forces and stresses, and our own scripts fit the constants to them. Outside our DFT code they also relax the atoms, and they correct VASP's stress for its cutoff."}, "notes": ["Our DFT code strained the relaxed crystal, in PBE+U."], "structure": {"cell": {"a": 6.952, "b": 7.923, "c": 7.804, "beta": 115.18}, "sites": [["Fe", "4c", 0.25, 0.25, 0], ["H", "8f", 0.09, 0.0382, 0.7102], ["S", "4e", 0, 0.4177, 0.25], ["O", "4e", 0, 0.8885, 0.25], ["O", "8f", 0.0173, 0.3118, 0.1011], ["O", "8f", 0.1946, 0.4704, 0.8359]], "relaxed_in": "PBE+U (U = 3.5 eV on Fe)", "starting_structure": "a measured one from the Crystallography Open Database"}, "values": {"bulk_modulus_in_GPa": 45, "shear_modulus_in_GPa": 24, "Young's_modulus_in_GPa": 60}, "notes_on_the_results": {"notes": ["Elastic constants in GPa (atoms relaxed under strains of about 1%, x along a and y in the plane of a and b): C₁₁ = 111, C₁₂ = 51.1, C₁₃ = 27.4, C₂₂ = 64.3, C₂₃ = 23.8, C₃₃ = 62.7, C₄₄ = 23.2, C₅₅ = 28.7, C₆₆ = 27.8, C₁₅ = −19.2, C₂₅ = −7.4, C₃₅ = −5.0, C₄₆ = 0.7.", "A polycrystal, by Hill's mean: bulk modulus 45.3 GPa, shear modulus 23.7 GPa, Young's modulus 60.5 GPa, Poisson's ratio 0.28."]}, "run_times": {"this_calculation": ["Our DFT code, PBE+U relaxation in a fixed cell for the elastic constants, 9 runs (36 atoms, 48 k-points, spin-polarised): from 24 s to 69 s (both of those: 5 steps) on 16 vCPUs, summing to 5.9 min."]}}